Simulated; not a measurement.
{"formula": "Ba3Fe2RhO9", "space_group": "P-3m1", "property": "magnetic ordering temperature, exchange couplings and magnons", "method": {"name": "r²SCAN linear response, with a classical Monte Carlo", "program": "The DFT code and UppASD 6.0.2"}, "notes": ["The spins are turned slightly, with all the electrons free to relax, and the energy is mapped on E = −Σ J e·e over pairs of unit vectors, so a positive J favours parallel spins.", "The response leaves out the U with which the crystal was relaxed.", "The Curie–Weiss temperature is much rougher than an ordering temperature, and can have the wrong sign where couplings compete.", "A coupling's neighbours are the number of such pairs that an atom of its first site has, on average.", "An element's sites are numbered as they come in the structure.", "The remaining notes are on the crystal's structure and ground state.", "r²SCAN+U can choose the wrong magnetic order, or give one to a crystal that really has none."], "caution": "Some of these results are doubtful; see the notes after them.", "structure": {"cell": {"a": 5.693, "c": 6.982}, "sites": [["Ba", "1a", 0, 0, 0], ["Ba", "2d", "1/3", "2/3", 0.3359], ["Fe", "2d", "1/3", "2/3", 0.8543], ["Rh", "1b", 0, 0, 0.5], ["O", "3e", 0.5, 0, 0], ["O", "6i", 0.1618, 0.8382, 0.6605]], "relaxed_in": "r²SCAN+U (U = 2.5 eV on Fe)", "starting_structure": "a calculated one from the Alexandria database"}, "values": {"neel_temperature_K": 462, "mean_field_temperature_K": 905, "curie_weiss_temperature_K": -747, "model_keeps_the_order": true, "magnon_bandwidth_meV": 104, "fastest_magnon_speed_km_per_s": 19, "mean_spins_with_what_they_induce_μB": {"Fe": 4.63, "Rh": 3.09}, "chief_couplings": [{"pair": "Fe–Fe", "distance_Å": 3.87, "neighbours": 3, "spins": "opposed", "J_meV": -74.8}, {"pair": "Fe–Fe", "distance_Å": 5.69, "neighbours": 6, "spins": "parallel", "J_meV": -1.1}, {"pair": "Fe–Fe", "distance_Å": 8.23, "neighbours": 3, "spins": "parallel", "J_meV": -5.6}, {"pair": "Fe–Rh", "distance_Å": 4.11, "neighbours": 3, "spins": "parallel", "J_meV": 8.1}, {"pair": "Fe–Rh", "distance_Å": 5.58, "neighbours": 3, "spins": "opposed", "J_meV": -4.6}, {"pair": "Rh–Rh", "distance_Å": 5.69, "neighbours": 6, "spins": "parallel", "J_meV": -5.2}]}, "ground_state": {"method": "r²SCAN+U", "program": "dft", "energy_above_hull_meV_per_atom": 15, "magnetic_order": "antiferromagnetic"}, "notes_on_the_results": {"notes": ["In this calculation it is an insulator, with a gap of 0.30 eV. That is judged on a k-mesh, between whose points so narrow a gap may close. The moment on O2 (0.30 μB) counts as induced, and not as a spin. Induced moments are by Hirshfeld's partitioning.", "All of one atom's couplings add up to: Fe +238, Rh +47.2 meV. In such a sum each counts as positive where it favours this order. The model fades them out between 7 and 14 Å, and each sum is of the faded ones, though the chief couplings are given whole. In the model, parallel spins lie 166 meV per spin above this order, with the structure held.", "In the model this order is stable against every small turn, so no spiral, canting or other order lies lower. But the DFT code, with all the couplings that its k-mesh gives and none faded out, warned that the order is unstable. So it is doubtful that the order holds, though the model keeps it.", "The magnons are from linear spin-wave theory without anisotropy. The long waves' speed in the slowest direction couldn't be settled.", "The response is on a k-mesh of 72 points, with a smearing of 0.05 eV.", "Moments on 4d and 5d elements, here Rh, often shrink when they're turned far, which this model leaves out.", "With the same couplings, quantum spins that all had one S would have mean-field and Curie–Weiss temperatures (S + 1)/S times as large as these classical ones. But the model's moments differ in size, and if the real spins do too, no such factor holds.", "For Cr, Mn, Fe and Ni, r²SCAN's couplings are usually too strong (judging by Alaei et al., arXiv:2504.15764). Classical spins order too low, which partly hides that in the temperature.", "The remaining notes are on the crystal's structure and ground state.", "The crystal lies 15 meV per atom above another structure of this formula, one built by analogy with a form of Ba₃Fe₂TiO₉, in space group P6_3mc.", "The crystal has moments on Rh, which has no U, and in our tests on such compounds the gap in r²SCAN+U was typically a third of HSE06's.", "The ground state leaves out spin–orbit coupling, which is strong on Rh, and can change or remove the moments, and with them the order and any gap."]}, "run_times": {"this_property": ["r²SCAN single point (30 atoms, 50 k-points, spin-polarised, light settings): 24 s on 16 vCPUs (AMD EPYC).", "r²SCAN single point with exchange couplings (30 atoms, 72 k-points, spin-polarised): 7.7 min on 16 vCPUs (Intel Xeon).", "UppASD, classical Heisenberg Monte Carlo temperature scan with the model's ground state and spin waves (6 spins and 528 couplings per cell, supercells of some thousands of spins): 4.8 min on 2 vCPUs (AMD EPYC).", "Together these used 2.3 vCPU-hours."]}}